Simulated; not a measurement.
{"formula": "Ba2USbSe6", "space_group": "P2_1/c", "property": "Mössbauer parameters", "of": {"nucleus": "121Sb"}, "method": {"name": "r²SCAN+rVV10", "program": "dft", "known_error": "In our tests its isomer shifts missed 16 measured ones by 0.5 mm/s on average, and its quadrupole couplings missed 83 measured ones of various elements, three of them Sb's, by 10% in the median."}, "notes": ["The parameters are for atoms at rest. Velocities are for the γ ray of 37.13 keV. The coupling is eQVzz, for the ground level's tabulated quadrupole moment Q of −543 mb (Stone, IAEA, INDC(NDS)-0833, 2021).", "The hyperfine field rests on the calculated magnetic order, leaves out its orbital and dipolar parts, and isn't given as a value. At Sb in Pd₂MnSb it was 15% too large (Phys. Rev. C 13, OSTI 7362589).", "The isomer shift is against InSb, from the density at the nucleus by a straight line that is fitted to the measured shifts of 16 sites. In our tests that line put InSb itself at +0.47 mm/s, and not at zero. How well it ranks similar crystals hasn't been tested.", "Spin–orbit coupling is left out, which can move the gradients at and beside U and Sb. In our tests it moved some heavy elements' by next to nothing, and Bi's in Bi₂Se₃ by over half.", "The gradients are those of the magnetic state, whose order, uneven filling of the orbitals or slight distortion can give a site a gradient or an asymmetry that the structure's symmetry forbids.", "Where the asymmetry is near 1, the signs and Vzz's axis say little.", "The remaining notes are on the crystal's structure and ground state.", "A partly filled 5f shell has several states in r²SCAN, and a calculation can end in one that is up to 0.1 eV per atom above the lowest, with another gap and another ranking of the magnetic orders.", "The ground state's moments on uranium are the spins alone, without the orbital moments that spin–orbit coupling brings. The real moments on uranium, and their order, may be quite different, or they may vanish.", "r²SCAN puts the filled 5f levels of uranium too high and the empty ones too low, so the real gap may be much wider than r²SCAN's.", "r²SCAN+rVV10 can choose the wrong magnetic order, or give one to a crystal that really has none."], "caution": "The crystal's structure or ground state is in some doubt; see the notes after the results.", "values": {"sites": {"Sb": {"isomer_shift_mm_per_s": -7.4, "quadrupole_coupling_mm_per_s": -0.79, "Vzz_1e21_V_per_m2": 1.8, "asymmetry": 0.83, "Vzz_axis": "towards a neighbouring Se", "contact_hyperfine_field_T": null}}}, "structure": {"cell": {"a": 7.33, "b": 7.784, "c": 12.912, "beta": 124.19}, "sites": [["Ba", "4e", 0.2771, 0.0802, 0.7511], ["U", "2a", 0, 0, 0], ["Sb", "2d", 0.5, 0, 0.5], ["Se", "4e", 0.1532, 0.0141, 0.2467], ["Se", "4e", 0.232, 0.6987, 0.047], ["Se", "4e", 0.352, 0.1906, 0.0453]], "relaxed_in": "r²SCAN+rVV10", "starting_structure": "a calculated one from the Alexandria database"}, "ground_state": {"method": "r²SCAN+rVV10", "program": "dft", "energy_above_hull_meV_per_atom": 20, "magnetic_order": "antiferromagnetic"}, "notes_on_the_results": {"notes": ["At Sb the calculation gives a contact hyperfine field of zero.", "By Löwdin's projections, Sb's valence shell holds 1.87 s and 2.35 p electrons, of which the p orbital along the axis of Vzz holds 0.78 electrons, and the two across it 0.78 each on average. These counts move charge from anions to cations, so they compare only between sites with like neighbours, and to about 0.03 electron. In our tests an imbalance of under 0.2 electron followed the gradient poorly. In a few test crystals an s electron was worth about −19 mm/s of shift, and a p electron +1.", "The remaining notes are on the crystal's structure and ground state.", "The ground state's band edges weren't searched for again with spin–orbit coupling, so its gap with that may be too wide."]}, "run_times": {"this_property": ["r²SCAN+rVV10 single point with electric field gradients (40 atoms, 32 k-points, spin-polarised): 94 s on 16 vCPUs (AMD EPYC).", "r²SCAN+rVV10 single point (40 atoms, 32 k-points, spin-polarised): 1.8 min on 16 vCPUs (AMD EPYC).", "Together these used 54 vCPU-minutes."]}}